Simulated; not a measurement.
{"formula": "ZnPtF6", "space_group": "R-3", "property": "orbital make-up of the electronic states", "method": {"name": "r²SCAN, with Löwdin's projections of the states", "program": "our DFT code", "known_error": "In our tests on 61 crystals, our DFT code and VASP agreed within 0.05 eV on a centre and 1 point on a share nine times in ten, but another choice of orbitals often changes a share by 10 to 60% of itself, and typically moves a centre by 0.1 eV, or by 0.3 for an early metal's d and 0.7 for a metal's p."}, "notes": ["Our DFT code projects the states on free atoms' orbitals, made orthogonal by Löwdin's method, and our own script averages over energy, so counts and shares are approximate.", "A shell's centre is the mean energy of the middle 80% of its filled states, over all its element's atoms, and its marks are the means around their 10% and 90% points. Its count includes its share of the bonds, so a formally empty shell has one too.", "What a shell has below the lowest energy that is counted, as in the 2s bands of N, O and F, is left out, so its count can be short.", "In our tests against measurement (in arXiv:1505.05245 and arXiv:2007.11150), r²SCAN put the d states of Zn and Cd 1.6 to 3.2 eV too high.", "Energies are from the valence-band top, and states are counted down to −12 eV, or −17 for Zn 3d. A shell may have gaps between its marks, so its centre is a mean and needn't be a level. Weight in a distant band can pull a mark far out, and the centre too.", "The shares of the highest filled and the lowest empty state are means over any states that are degenerate with them. Those within 0.3 eV can differ, since a flatter band nearby can outweigh that state.", "The rest of the states lies in shells that aren't named, such as most elements' outer s, or in no orbital, as between the atoms. Most metals' empty p shells aren't projected on, so their neighbours' counts and shares take in part of that weight.", "These states are calculated without spin–orbit coupling, which would split Pt 5d.", "The remaining notes are on the crystal's structure and ground state.", "In our tests on compounds of Rh, Ir, Pd, Pt or Au with oxygen or a halogen, the gap in r²SCAN was typically 30 to 50% narrower than HSE06's, which may itself be too wide.", "With spin–orbit coupling a gap in r²SCAN is usually too narrow, so it needn't be nearer the real one than the gap without."], "structure": {"cell": {"a": 4.971, "c": 13.79}, "sites": [["Zn", "3a", 0, 0, 0], ["Pt", "3b", 0, 0, 0.5], ["F", "18f", 0.0084, 0.3556, 0.2488]], "relaxed_in": "r²SCAN", "starting_structure": "a measured one from the Crystallography Open Database"}, "values": {"filled_shells": {"Zn 3d": {"electrons_per_atom": 9.9, "centre_eV": -3.8, "lower_mark_eV": -5.6, "upper_mark_eV": -1.9}, "Pt 5d": {"electrons_per_atom": 7.4, "centre_eV": -3.15, "lower_mark_eV": -6.8, "upper_mark_eV": -0.2}, "F 2p": {"electrons_per_atom": 5.6, "centre_eV": -3.65, "lower_mark_eV": -6.3, "upper_mark_eV": -1.3}}, "shares_within_0.3_eV_of_the_valence_band_top_percent": {"Pt 5d": 50, "F 2p": 46, "Zn 3d": 3, "the rest": 1}, "shares_within_0.3_eV_of_the_conduction_band_bottom_percent": {"Pt 5d": 56, "F 2p": 34, "the rest": 10}, "shares_of_the_highest_filled_state_percent": {"F 2p": 50, "Pt 5d": 46, "Zn 3d": 3, "the rest": 1}, "shares_of_the_lowest_empty_state_percent": {"Pt 5d": 54, "F 2p": 32, "the rest": 13}}, "ground_state": {"method": "r²SCAN", "program": "our DFT code", "energy_above_hull_meV_per_atom": 0, "magnetic_order": "none"}, "run_times": {"this_property": ["Our DFT code, r²SCAN single point with density of states (8 atoms, 6×6×6 k-mesh, 14×14×14 k-mesh for the density of states): 9 s on 16 vCPUs (Intel Xeon)."]}}